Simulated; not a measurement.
{"formula": "Te4O9", "space_group": "R-3", "property": "Seebeck coefficient against doping and temperature", "of": {"carriers": "electrons"}, "method": {"name": "Boltzmann equation at a constant relaxation time, on r²SCAN's bands with spin–orbit coupling and without rVV10", "program": "The DFT code and BoltzTraP2 26.3.1"}, "notes": ["BoltzTraP2 interpolated the bands from 108 k-points that symmetry leaves distinct, and misses further points near the edges by about 1 meV.", "Each mass is that of one parabolic band with as many electrons and the same conductivity or Seebeck coefficient.", "The values without an axis are for grains of all orientations side by side.", "While one sign of carrier conducts, the coefficient depends on how the relaxation time changes with energy, and not on its length. The second set of values has scattering in proportion to the density of states, which in doped crystals missed measurements by more, nearly always falling short, and sometimes had the wrong sign.", "The highest power factor is sought among the dopings of 10¹⁷ to 10²¹ per cm³ that give the coefficient the carriers' own sign, and leave the Fermi level within 0.5 eV of the gap.", "Doping only moves the Fermi level in the static crystal's bands, which is crude at 10²¹ per cm³. Phonon drag and polarons are left out, and whether the crystal can be so doped or so heated isn't calculated.", "The remaining notes are on the crystal's structure and ground state.", "The gap in r²SCAN+rVV10 is typically 20 to 30% too narrow, by our tests."], "caution": "Some of these results are doubtful; see the notes after them.", "structure": {"cell": {"a": 9.327, "c": 14.464}, "sites": [["Te", "6c", 0, 0, 0.1817], ["Te", "18f", 0.0214, 0.2847, 0.5808], ["O", "18f", 0.0187, 0.1735, 0.2593], ["O", "18f", 0.0303, 0.7713, 0.5461], ["O", "18f", 0.0328, 0.1795, 0.9004]], "relaxed_in": "r²SCAN+rVV10", "starting_structure": "a measured one from the Crystallography Open Database"}, "values": {"net_doping_per_cm3": [1e+18, 1e+19, 1e+20, 1e+21], "seebeck_coefficient_microvolt_per_K": {"300 K": [-516, -320, -141, -37], "600 K": [-607, -409, -218, -63], "900 K": [-656, -458, -263, -86]}, "seebeck_coefficient_with_scattering_by_density_of_states_microvolt_per_K": {"300 K": [-464, -270, -101, -10], "600 K": [-552, -355, -166, -18], "900 K": [-600, -402, -208, -36]}, "seebeck_coefficient_by_axis_microvolt_per_K": {"a": {"300 K": [-516, -320, -140, -36], "600 K": [-605, -407, -216, -59], "900 K": [-652, -454, -259, -80]}, "c": {"300 K": [-518, -322, -143, -44], "600 K": [-614, -416, -226, -81], "900 K": [-670, -472, -278, -107]}}, "conductivity_over_relaxation_time_1e18_per_ohm_m_s": {"300 K": [0.024, 0.24, 2.4, 19], "600 K": [0.023, 0.23, 2.2, 17], "900 K": [0.02, 0.2, 2.0, 15]}, "conductivity_over_relaxation_time_by_axis_1e18_per_ohm_m_s": {"a": {"300 K": [0.03, 0.3, 2.9, 23], "600 K": [0.028, 0.28, 2.7, 21], "900 K": [0.024, 0.24, 2.4, 18]}, "c": {"300 K": [0.013, 0.13, 1.3, 11], "600 K": [0.012, 0.12, 1.2, 11], "900 K": [0.012, 0.12, 1.1, 9.9]}}, "fermi_level_above_the_conduction_band_bottom_eV": {"300 K": [-0.09, -0.03, 0.05, 0.27], "600 K": [-0.24, -0.12, 0.02, 0.25], "900 K": [-0.41, -0.23, -0.04, 0.23]}, "conductivity_mass_in_electron_masses": {"300 K": [1.2, 1.2, 1.2, 1.5], "600 K": [1.2, 1.2, 1.3, 1.6], "900 K": [1.4, 1.4, 1.4, 1.9]}, "seebeck_mass_in_electron_masses": {"300 K": [1.2, 1.2, 1.2, 1.2], "600 K": [1.2, 1.2, 1.2, 1.1], "900 K": [1.2, 1.2, 1.2, 1.0]}, "highest_power_factor_over_relaxation_time_1e10_W_per_m_K2_s": {"300 K": 4.7, "600 K": 12, "900 K": 17}, "doping_at_that_power_factor_per_cm3": {"300 K": 1e+20, "600 K": 3e+20, "900 K": 3e+20}, "seebeck_coefficient_at_that_power_factor_microvolt_per_K": {"300 K": -136, "600 K": -149, "900 K": -170}, "gap_of_these_bands_eV": 2.82}, "ground_state": {"method": "r²SCAN+rVV10", "program": "dft", "energy_above_hull_meV_per_atom": 0, "magnetic_order": "none"}, "notes_on_the_results": {"notes": ["The bands have a gap of 2.82 eV, against a gap of 2.83 eV without spin–orbit coupling.", "Within 0.3 eV of their bottom, the conduction bands have minima at the zone-boundary point k = (0, 0, 1.5) (one valley). Here k is in the reciprocal axes of the conventional cell. Valleys with a barrier of under 15 meV between them count as one."], "on_the_method": {"known_error": "In our only tests with gaps over 1 eV in r²SCAN, on three oxides and TiCoSb, whose gaps reach 2.2 eV, it fell short of all 14 measured coefficients, typically by a third."}}, "run_times": {"this_property": ["r²SCAN single point (26 atoms, 32 k-points): 13 s on 4 vCPUs (AMD EPYC).", "r²SCAN single point (26 atoms, 5×5×5 k-mesh): 9 s on 16 vCPUs (AMD EPYC).", "r²SCAN single point with band energies, 3 runs (26 atoms, 32 k-points): from 9 s (bands at 25 k-points) to 11 s (bands at 48 k-points) on 16 vCPUs (AMD EPYC), summing to 29 s.", "r²SCAN+SOC single point with band energies, 2 runs (26 atoms, 32 k-points): 27 s (bands at 23 k-points) and 80 s (bands at 121 k-points) on 16 vCPUs (AMD EPYC).", "BoltzTraP2, band interpolation and Boltzmann transport (26 atoms, 17 bands, 108 irreducible k-points): 6 s on 4 vCPUs (AMD EPYC).", "BoltzTraP2, band interpolation and search for valleys (26 atoms, 17 bands, 108 irreducible k-points): 3 s on 4 vCPUs (AMD EPYC).", "Together these used 40 vCPU-minutes."]}}